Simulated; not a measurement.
{"formula": "Ba3Zn2Ga4", "space_group": "P-6m2", "property": "orbital make-up of the electronic states", "method": {"name": "r²SCAN, with Löwdin's projections of the states", "program": "our DFT code", "known_error": "In our tests on 61 crystals, our DFT code and VASP agreed within 0.05 eV on a centre and 1 point on a share nine times in ten, but another choice of orbitals often changes a share by 10 to 60% of itself, and typically moves a centre by 0.1 eV, or by 0.3 for an early metal's d and 0.7 for a metal's p."}, "notes": ["Our DFT code projects the states on free atoms' orbitals, made orthogonal by Löwdin's method, and our own script averages over energy, so counts and shares are approximate.", "A shell's centre is the mean energy of the middle 80% of its filled states, over all its element's atoms, and its marks are the means around their 10% and 90% points. Its count includes its share of the bonds, so a formally empty shell has one too.", "In our tests against measurement (in arXiv:1505.05245 and arXiv:2007.11150), r²SCAN put the d states of Zn and Cd 1.6 to 3.2 eV too high.", "Energies are from the Fermi level, and states are counted down to −17 eV. A shell may have gaps between its marks, so its centre is a mean and needn't be a level. Weight in a distant band can pull a mark far out, and the centre too.", "Densities of states are of both spins, and are converged to about 5%, except beside narrow peaks and in dips. Those at the Fermi level are averaged over about 0.1 eV, so beside a steep edge they take in its tail.", "The rest of the states lies in shells that aren't named, such as most elements' outer s, or in no orbital, as between the atoms. Most metals' empty p shells aren't projected on, so their neighbours' counts and shares take in part of that weight.", "The empty d shell of Ba is projected on for the shares, and not for the counts.", "The d shell of Ba is wide enough to take in part of the neighbours' states, so its weight at the Fermi level can be too high.", "These states are calculated without spin–orbit coupling, which would split Ba 5p."], "caution": "The crystal's structure or ground state is in some doubt; see the notes after the results.", "structure": {"cell": {"a": 4.404, "c": 30.757}, "sites": [["Ba", "2g", 0, 0, 0.084], ["Ba", "2g", 0, 0, 0.2507], ["Ba", "2g", 0, 0, 0.4164], ["Zn", "1c", "1/3", "2/3", 0], ["Zn", "1e", "2/3", "1/3", 0], ["Zn", "2h", "1/3", "2/3", 0.3336], ["Ga", "1d", "1/3", "2/3", 0.5], ["Ga", "1f", "2/3", "1/3", 0.5], ["Ga", "2h", "1/3", "2/3", 0.1671], ["Ga", "2i", "2/3", "1/3", 0.1671], ["Ga", "2i", "2/3", "1/3", 0.3336]], "relaxed_in": "r²SCAN", "starting_structure": "a calculated one from the Alexandria database"}, "values": {"filled_shells": {"Ba 5p": {"electrons_per_atom": 6.0, "centre_eV": -13.8, "lower_mark_eV": -14.0, "upper_mark_eV": -13.6}, "Zn 3d": {"electrons_per_atom": 10.0, "centre_eV": -7.22, "lower_mark_eV": -7.6, "upper_mark_eV": -6.9}, "Ga 4s": {"electrons_per_atom": 1.3, "centre_eV": -6.13, "lower_mark_eV": -8.1, "upper_mark_eV": -2.7}, "Ga 4p": {"electrons_per_atom": 2.8, "centre_eV": -1.91, "lower_mark_eV": -6.9, "upper_mark_eV": -0.4}}, "states_at_the_fermi_level_per_eV_per_atom": 0.45, "mean_states_per_eV_per_atom_in_ranges_from_the_fermi_level": {"−1.5 to 0 eV": 0.65, "−0.3 to 0 eV": 0.53, "0 to 0.3 eV": 0.58, "0 to 1.5 eV": 0.54}, "shares_at_the_fermi_level_percent": {"Ga 4p": 44, "Ba 5d": 37, "Ga 4s": 1, "the rest": 18}, "states_at_the_fermi_level_per_eV_per_atom_of_its_element": {"Ba 5d": 0.49, "Zn 3d": 0.009, "Ga 4s": 0.013, "Ga 4p": 0.44}}, "ground_state": {"method": "r²SCAN", "program": "our DFT code", "energy_above_hull_meV_per_atom": 23, "magnetic_order": "ferrimagnetic", "kind_of_order_is_decided_in_this_method": false}, "notes_on_the_results": {"notes": ["Within 1.5 eV of the Fermi level the density of states, per eV and atom and averaged over about 0.1 eV, is highest (0.93) at −0.50 eV. It stays above half of that from −1.48 to −0.03 eV. Within 1.5 eV of the Fermi level it is lowest (0.27) at the upper end of that range.", "The remaining notes are on the crystal's structure and ground state.", "DFT often gives a metal weak moments that the real one lacks, so this one's may not be real."]}, "run_times": {"this_property": ["Our DFT code, r²SCAN single point with density of states, 4 runs (18 atoms, 243 k-points, 867-point k-mesh for the density of states, spin-polarised): 5.6 to 12 min each on 16 vCPUs (AMD EPYC), summing to 35 min.", "Of these, the runs added for the analysis of the shells (methods run: r²SCAN) used 5.0 vCPU-hours.", "Of these, the runs added for the analysis of the Fermi level (methods run: r²SCAN) used 4.4 vCPU-hours.", "A calculation may also rest on runs that weren't added for it."]}}